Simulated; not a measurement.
{"formula": "CH2N4O", "space_group": "P4_12_12", "property": "orbital make-up of the electronic states", "method": {"name": "r²SCAN+rVV10, with Löwdin's projections of the states", "program": "our DFT code", "known_error": "In our tests on 61 crystals, our DFT code and VASP agreed within 0.05 eV on a centre and 1 point on a share nine times in ten, but another choice of orbitals often changes a share by 10 to 60% of itself, and typically moves a centre by 0.1 eV, or by 0.3 for an early metal's d and 0.7 for a metal's p."}, "notes": ["Our DFT code projects the states on free atoms' orbitals, made orthogonal by Löwdin's method, and our own script averages over energy, so counts and shares are approximate.", "A shell's centre is the mean energy of the middle 80% of its filled states, over all its element's atoms, and its marks are the means around their 10% and 90% points. Its count includes its share of the bonds, so a formally empty shell has one too.", "Energies are from the valence-band top, and states are counted down to −12 eV. A shell may have gaps between its marks, so its centre is a mean and needn't be a level. Weight in a distant band can pull a mark far out, and the centre too.", "The shares of the highest filled and the lowest empty state are means over any states that are degenerate with them. Those within 0.3 eV can differ, since a flatter band nearby can outweigh that state.", "The rest of the states lies in shells that aren't named, such as most elements' outer s, or in no orbital, as between the atoms.", "The remaining notes are on the crystal's structure and ground state.", "In a crystal of molecules, the gap in r²SCAN+rVV10 was typically 35 to 45% narrower than by G₀W₀ in our tests."], "caution": "Some of these results are doubtful; see the notes after them.", "values": {"filled_shells": {"C 2p": {"electrons_per_atom": 1.9, "centre_eV": -6.49, "lower_mark_eV": -11.4, "upper_mark_eV": -2.6}, "H 1s": {"electrons_per_atom": 0.5, "centre_eV": -8.67, "lower_mark_eV": -11.4, "upper_mark_eV": -5.9}, "O 2p": {"electrons_per_atom": 4.7, "centre_eV": -3.01, "lower_mark_eV": -6.8, "upper_mark_eV": -0.2}, "N 2p": {"electrons_per_atom": 3.4, "centre_eV": -5.09, "lower_mark_eV": -11.1, "upper_mark_eV": -0.6}}, "shares_within_0.3_eV_of_the_valence_band_top_percent": {"N 2p": 61, "O 2p": 34, "C 2p": 3, "the rest": 3}, "shares_within_0.3_eV_of_the_conduction_band_bottom_percent": {"N 2p": 94, "C 2p": 1, "the rest": 4}, "shares_of_the_highest_filled_state_percent": {"N 2p": 61, "O 2p": 32, "C 2p": 3, "the rest": 3}, "shares_of_the_lowest_empty_state_percent": {"N 2p": 94, "C 2p": 1, "the rest": 5}}, "structure": {"cell": {"a": 5.369, "c": 10.965}, "sites": [["C", "4a", 0.0156, 0.0156, 0], ["H", "8b", 0.1348, 0.7344, 0.1271], ["O", "4a", 0.1799, 0.1799, 0], ["N", "8b", 0.0119, 0.7959, 0.0608], ["N", "8b", 0.1707, 0.7001, 0.7871]], "relaxed_in": "r²SCAN+rVV10", "starting_structure": "a measured one from the Crystallography Open Database"}, "ground_state": {"method": "r²SCAN+rVV10", "program": "our DFT code", "energy_above_hull_meV_per_atom": 272, "magnetic_order": "none"}, "notes_on_the_results": {"notes": ["What a shell has below the lowest energy that is counted, as in the 2s bands of N, O and F, is left out, so its count can be short. That limit may run through a band here, so the marks and centres of C 2p, H 1s and N 2p may depend on it.", "The remaining notes are on the crystal's structure and ground state.", "Its volume ends 6% smaller than in the measured structure from which it began. The calculation leaves out thermal and zero-point expansion."]}, "run_times": {"this_property": ["Our DFT code, r²SCAN+rVV10 single point with density of states (32 atoms, 75 k-points, 605-point k-mesh for the density of states): 30 s on 16 vCPUs (AMD EPYC)."]}}